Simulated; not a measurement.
{"formula": "Rb3TiBr6", "space_group": "P2_1/c", "property": "magnetic ordering temperature, exchange couplings and magnons", "method": {"name": "r²SCAN+U+rVV10 (U = 1.4 eV on Ti) fit to collinear orders' energies, with a classical Monte Carlo", "program": "The DFT code and UppASD 6.0.2", "known_error": "On oxides and fluorides with a U it was mostly too low, and came within a quarter of the measured ordering temperature for 7 of 9 in our first test but only 1 of 11 in a second, where it gave 0.1 to 2 times the measured one, and it was far too high for a ferromagnetic iodide."}, "notes": ["These values belong to the calculated collinear order, which may well not be the real one, and another order would have others.", "The couplings are from the energies of collinear orders, with the relaxed crystal held. 13 runs were made, in cells of up to 40 atoms. The k-meshes have 8 to 18 points.", "The Curie–Weiss temperature is much rougher than an ordering temperature, and can have the wrong sign where couplings compete.", "A coupling's neighbours are the number of such pairs that an atom of its first site has, on average.", "With the same couplings, quantum spins S would have mean-field and Curie–Weiss temperatures (S + 1)/S times as large as these classical ones.", "With a U the couplings and magnons may still be too strong. Classical spins order too low, which can hide that in the temperature.", "The remaining notes are on the crystal's structure and ground state.", "In our tests on five chlorides and bromides, the gap in r²SCAN with a U was up to 1.5 eV too narrow.", "r²SCAN+U+rVV10 can choose the wrong magnetic order, or give one to a crystal that really has none.", "A U can give moments to a compound with one d electron that really has none, as it does the metal SrVO₃, and VO₂, whose ions really pair."], "caution": "The crystal's structure or ground state is in some doubt; see the notes after the results.", "structure": {"cell": {"a": 7.567, "b": 8.364, "c": 13.5, "beta": 123.89}, "sites": [["Rb", "2a", 0, 0, 0], ["Rb", "4e", 0.2937, 0.0875, 0.7573], ["Ti", "2d", 0.5, 0, 0.5], ["Br", "4e", 0.175, 0.0297, 0.2821], ["Br", "4e", 0.2593, 0.6575, 0.0476], ["Br", "4e", 0.4037, 0.227, 0.0564]], "relaxed_in": "r²SCAN+U+rVV10 (U = 1.4 eV on Ti)", "starting_structure": "a calculated one from the Alexandria database"}, "values": {"curie_temperature_K": 0.65, "mean_field_temperature_K": 0.84, "curie_weiss_temperature_K": 0.84, "model_keeps_the_order": true, "magnon_bandwidth_meV": 0.78, "spin_wave_stiffness_meV_Å2": 4.3, "exchange_stiffness_pJ_per_m": 0.0, "mean_spins_with_what_they_induce_μB": {"Ti": 1.0}, "chief_couplings": [{"pair": "Ti–Ti", "distance_Å": 7.57, "neighbours": 2, "J_meV": 0.01}, {"pair": "Ti–Ti", "distance_Å": 7.94, "neighbours": 4, "J_meV": 0.03}, {"pair": "Ti–Ti", "distance_Å": 7.96, "neighbours": 4, "J_meV": 0.01}, {"pair": "Ti–Ti", "distance_Å": 8.36, "neighbours": 2, "J_meV": 0.0}]}, "ground_state": {"method": "r²SCAN+U+rVV10", "program": "dft", "energy_above_hull_meV_per_atom": 18, "magnetic_order": "ferromagnetic", "kind_of_order_is_decided_in_this_method": false}, "notes_on_the_results": {"notes": ["They are fitted to E = −Σ J e·e over pairs of unit vectors, so a positive J favours parallel spins. There are 4 couplings, out to 8.4 Å, which take in those of longer bonds. The fit misses the energies by 0.00 meV per spin, where those energies span 0.20 meV per spin.", "All of one atom's couplings add up to: Ti +0.22 meV.", "In the model this order is stable against every small turn, so no spiral, canting or other order lies lower.", "The magnons are from linear spin-wave theory without anisotropy. Their stiffness is the geometric mean of three principal values that run from 3.0 to 7.0 meV Å².", "The remaining notes are on the crystal's structure and ground state.", "The magnetic order is undecided, since the lowest states are too close to rank with confidence. The spins lie 7.6 Å or more apart and hardly couple, so they would be paramagnetic at all but the lowest temperatures."]}, "run_times": {"this_property": ["r²SCAN+U+rVV10 single point, 13 runs (spin-polarised): from 7 s (20 atoms, 18 k-points) to 45 s (40 atoms, 9 k-points) on 16 vCPUs, summing to 6.2 min.", "UppASD, classical Heisenberg Monte Carlo temperature scan with the model's ground state and spin waves (2 spins and 12 couplings per cell, supercells of some thousands of spins): 15 s on 16 vCPUs (Intel Xeon).", "Together these used 1.7 vCPU-hours."]}}